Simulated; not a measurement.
{"formula": "Sc6Sn2BiTe3", "space_group": "C2/m", "property": "relaxed structure and formation energy", "method": {"name": "r²SCAN+rVV10", "program": "dft"}, "notes": ["A learned potential took the relaxation's first steps, and DFT finished it. No distortion of lower symmetry was looked for, except any that an order of spins or orbitals brings, so the crystal may be unstable against one.", "The values with spin–orbit coupling rest on a further run, with no atom moved. All the others leave it out.", "The hull is built from a list of measured and predicted phases of these elements, in the same method. Most of those were relaxed by a learned potential and then loosely by DFT, which in a few left the potential's cell as it was.", "In our tests the cohesive energies of 22 transition metals missed by 0.4 eV per atom on average, and a compound carries its elements' errors in proportion.", "Without spin–orbit coupling, which lowers free atoms of Tl, Pb, Bi and Po, the cohesive energy is too high.", "The states at the Fermi level are averaged over about 0.1 eV.", "A label such as Sc1 counts that element's sites, in the structure's order.", "Our list of phases has no other structure of this formula, so none was compared."], "values": {"formation_energy_eV_per_atom": -1.066, "energy_above_hull_meV_per_atom": 27, "cohesive_energy_eV_per_atom": 4.59, "band_gap_eV": 0.0, "states_at_fermi_level_per_eV_per_atom": 0.25, "unenhanced_sommerfeld_coefficient_mJ_per_K2_per_mol_of_atoms": 0.6, "density_g_per_cm3": 5.93, "volume_Å3_per_atom": 25.64, "magnetic_order": "none", "formation_energy_with_spin_orbit_eV_per_atom": -1.06, "band_gap_with_spin_orbit_eV": 0.0, "states_at_fermi_level_with_spin_orbit_per_eV_per_atom": 0.26, "dimensions_of_bonding": 3, "is_polar": false, "nearest_neighbours_Å": {"Sc–Sn": 2.86, "Sc–Bi": 2.94, "Sc–Te": 2.96}, "neighbours": {"Sc1": "2 Sn at 2.88 Å, 1 Bi at 2.96 Å and 3 Te (1 at 2.97 and 2 at 3.01 Å)", "Sc2": "3 Sn (1 at 2.88 and 2 at 2.89 Å) and 3 Te at 3.01 Å", "Sc3": "1 Sn at 2.86 Å, 2 Bi at 2.94 Å and 3 Te (2 at 2.96 and 1 at 3.01 Å)", "Sn": "6 Sc (1 at 2.86, 3 at 2.88 and 2 at 2.89 Å) [octahedron]", "Bi": "6 Sc (4 at 2.94 and 2 at 2.96 Å) [octahedron, angles 87 to 93°]", "Te1": "6 Sc (4 at 2.96 and 2 at 3.01 Å) [TeSc₆ octahedron]", "Te2": "6 Sc (1 at 2.97 and 5 at 3.01 Å) [TeSc₆ octahedron]"}, "lowest_mixture_of_other_formulas": [{"formula": "Sc5Te6", "space_group": "P-3m1", "share_of_atoms": 0.458, "formation_energy_eV_per_atom": -1.443, "structure_is_by_analogy": true}, {"formula": "Sc6Sn5", "space_group": "Ibam", "share_of_atoms": 0.306, "formation_energy_eV_per_atom": -0.765, "structure_is_from": "the Materials Project"}, {"formula": "Sc5Sn2Bi2", "space_group": "Cmce", "share_of_atoms": 0.125, "formation_energy_eV_per_atom": -0.818, "structure_is_from": "Alexandria"}, {"formula": "ScBi", "space_group": "P6_3/mmc", "share_of_atoms": 0.111, "formation_energy_eV_per_atom": -0.864, "structure_is_from": "our own calculations"}], "energy_above_that_mixture_meV_per_atom": 27}, "structure": {"cell": {"a": 18.202, "b": 4.161, "c": 8.354, "beta": 103.47}, "sites": [["Sc", "4i", 0.1673, 0, 0.0957], ["Sc", "4i", 0.1698, 0, 0.5767], ["Sc", "4i", 0.4945, 0, 0.7491], ["Sn", "4i", 0.3328, 0, 0.6655], ["Bi", "2a", 0, 0, 0], ["Te", "2c", 0, 0, 0.5], ["Te", "4i", 0.3352, 0, 0.1659]], "relaxed_in": "r²SCAN+rVV10", "before_relaxation": {"source": "a calculated one from the Alexandria database", "space_group": "C2/m", "cell": {"a": 18.258, "b": 4.182, "c": 8.4, "beta": 103.46}, "sites": [["Sc", "4i", 0.1676, 0, 0.0952], ["Sc", "4i", 0.1692, 0, 0.5778], ["Sc", "4i", 0.495, 0, 0.7478], ["Sn", "4i", 0.3326, 0, 0.665], ["Bi", "2a", 0, 0, 0], ["Te", "2c", 0, 0, 0.5], ["Te", "4i", 0.3352, 0, 0.1656]]}}, "notes_on_the_results": {"notes": ["Through its 3 Te, each Sc shares edges with 3 Sc, and corners with 9 Sc (Sc–Te–Sc 87 to 180°). That count leaves out Sn and Bi.", "The formation energy is relative to hcp Sc (ferromagnetic in r²SCAN+rVV10, unlike the real metal; the moments lower that metal by about 40 meV per Sc atom), grey Sn, rhombohedral Bi and trigonal Te.", "No lower state came from starting with parallel spins."], "on_the_method": {"known_error": "On compounds with a large volume per atom in our tests, it missed measured formation enthalpies by 0.06 eV per atom and volumes by 1.7% on average. Its competing phases and elements may have used any of our builds. Put on one zero, their energies agreed within 0.13 meV per atom in nine of ten, but about one magnetic run in fifty ended in another state."}}, "run_times": {"relaxation_and_ground_state": ["The learned potential PET-MAD, first guess at the structure, which DFT may not use (12 atoms): 16 s on 4 vCPUs (AMD EPYC).", "r²SCAN+rVV10 single point (12 atoms, 36 k-points, spin-polarised): 26 s on 4 vCPUs (AMD EPYC).", "r²SCAN+rVV10 single point, 4 runs (12 atoms): from 9 s (120 k-points, light settings) to 15 s (288 k-points) on 16 vCPUs (AMD EPYC), summing to 48 s.", "r²SCAN+rVV10 relaxation (12 atoms, 135 k-points, 5 steps): 17 s on 16 vCPUs (AMD EPYC).", "r²SCAN+rVV10 single point with band energies (12 atoms, 160 k-points, bands at 225 k-points): 24 s on 16 vCPUs (AMD EPYC).", "r²SCAN+rVV10 single point with density of states (12 atoms, 80 k-points, 640-point k-mesh for the density of states): 19 s on 16 vCPUs (AMD EPYC).", "r²SCAN+rVV10+SOC single point with density of states (12 atoms, 80 k-points, 640-point k-mesh for the density of states): 42 s on 16 vCPUs (AMD EPYC).", "Together these used 43 vCPU-minutes."]}}